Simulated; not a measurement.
{"formula": "Ba2RhZn3Sn4", "space_group": "P-4m2", "property": "Bader charges", "method": {"name": "r²SCAN, with Bader's analysis of the density", "program": "our DFT code", "known_error": "In our tests on over 100 crystals, our DFT code's and VASP's mean charges of an element differed by 0.01 e in the median, and by about 0.3 e at most, in perchlorates, where our DFT code's match a calculation with all the electrons."}, "notes": ["Sites are numbered by element in the order of the structure's list, and are given only where an element's atoms differ by 0.05 e or more.", "A Bader charge is not an oxidation state: in a salt it's usually smaller, and in an alloy it also counts how the atoms share the space.", "Our own script averages the atoms' charges, and gives any maximum of the density on a bond between two like atoms of a non-metal or metalloid to those atoms.", "Electrons between the atoms, as in an electride, count as an atom's unless the density has a maximum there.", "The values leave out spin–orbit coupling."], "structure": {"cell": {"a": 4.771, "c": 11.035}, "sites": [["Ba", "2g", 0, 0.5, 0.2397], ["Rh", "1a", 0, 0, 0], ["Zn", "1b", 0.5, 0.5, 0], ["Zn", "2g", 0, 0.5, 0.6376], ["Sn", "1c", 0.5, 0.5, 0.5], ["Sn", "1d", 0, 0, 0.5], ["Sn", "2g", 0, 0.5, 0.8859]], "relaxed_in": "r²SCAN", "starting_structure": "a calculated one from the Alexandria database"}, "values": {"mean_charges_e": {"Ba": 1.25, "Rh": -0.84, "Zn": -0.13, "Sn": -0.32}, "charges_of_unlike_sites_e": {"Zn1": -0.05, "Zn2": -0.17, "Sn1": -0.39, "Sn2": -0.38, "Sn3": -0.25}, "mean_basin_volumes_Å3": {"Ba": 27.2, "Rh": 24.2, "Zn": 19.5, "Sn": 28.5}}, "ground_state": {"method": "r²SCAN", "program": "our DFT code", "energy_above_hull_meV_per_atom": 109, "magnetic_order": "none"}, "run_times": {"this_property": ["Our DFT code, r²SCAN single point with Bader charges (10 atoms, 384 k-points): 44 s on 4 vCPUs (Intel Xeon)."]}}